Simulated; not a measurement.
{"property": "adsorption energy beyond DFT", "adsorbate": "CF2", "adsorbate_name": "difluorocarbene", "adsorbate_formula": "CF2", "surface": "α-cristobalite SiO₂(101) with 4.9 single silanols per nm²", "series": ["Adsorption of CFx on α-cristobalite SiO₂(101) with 4.9 single silanols per nm², changing the number of F", "Adsorption of CF2 on hydroxylated crystalline oxides, changing the oxide", "Adsorption of CF2 on hydroxylated SiO₂, changing its form and face", "Adsorption of CF2 on the metals, nitrides and oxides that meet in selective deposition, changing the surface", "Adsorption of CF2 on α-cristobalite SiO₂(101), changing how the surface is ended"], "definition": "The energy of the slab with one adsorbate, less those of the relaxed clean slab and the free adsorbate, so that a negative one means binding. It has no zero-point, thermal or spin–orbit term.", "slab": "The slab was cut from the bulk crystal, with two sheets of tetrahedra. Its lowest layers are held at the bulk's places, and their cut bonds are capped with H. Its top was annealed with the learned potential PET-MAD-S 1.6, and r²SCAN+rVV10 then chose among several forms. Its cell has 64 O, 32 Si and 16 H, and one adsorbate on one side, which is 0.61 per nm².", "structures": "A value beyond DFT is from single points on r²SCAN+rVV10's lattice and structures, and not at its own minimum. The structure with the adsorbate is the lowest found in which it stays whole, from poses that learned potentials proposed. No atom of it is within bonding distance of the surface, and it has no ordinary hydrogen bond.", "methods": {"RPA": "Exact exchange and the RPA's correlation on PBEsol's orbitals, with PAW, cutoffs of 570 eV for the orbitals and 200 eV for the response, and the DFT code's own corrections for that cutoff and for the mesh. It takes the whole slab, without spin, in a cell 22 Å high, with the Γ point, and the free adsorbate in a box. rSE adds renormalised single excitations.", "CCSD(T)-corrected": "The slab's value in RPA+rSE, plus CCSD(T)'s less RPA+rSE's on the slab's atoms that lie round the adsorbate, which are cut alike from the clean slab. With H on their 10 cut bonds they make the cluster H14O11Si7. CCSD(T) is MP2, extrapolated from triple- and quadruple-zeta sets with half of the counterpoise correction, plus its difference from MP2 in the smaller set, with frozen cores, frozen natural orbitals and a tolerance of 1 meV. The sets are correlation-consistent, with diffuse functions on F and O. The cluster's RPA is extrapolated like its MP2, and its functionals take the larger set.", "the functionals": "Plane-wave PAW DFT, with a dipole correction and Gaussian smearing of 0.01 eV, extrapolated to none. r²SCAN+rVV10 relaxed the slabs at a cutoff of 570 eV with the Γ point. rev-vdW-DF2, RPBE-D3, HSE06-D3 and ωB97M-V are self-consistent single points on those structures, at 510 eV (570 for ωB97M-V). D3 is the dftd3 library's, with zero damping for RPBE and Becke–Johnson damping for HSE06. The free adsorbate is in a box, at Γ. The DFT code's cutoffs are the middle of a smooth edge, and its single points have its search for lower electronic states. The slab's runs have no spin, and that with the adsorbate was tested for a magnetic state."}, "known_errors": {"beyond DFT": "This sort of face and adsorbate is unchecked against measurements. Against 14 measured energies of small molecules on hydroxylated silica, CCSD(T)-corrected erred by 0.43 eV (79%) on average, nearly all by binding too strongly, which missed our marks; r²SCAN+rVV10 erred by 0.51 eV (95%) in the same cases. All but one set a powder against the best site of one patch of glass, which is a hollow or a strained Si. In tests of convergence alone, a finer mesh or a higher response cutoff moved the RPA by 0.01 eV (1%) on average. A larger cluster moved the corrected value by 0.01 eV (1%). It also keeps the difference between RPA+rSE in plane waves and in Gaussians, which was 0.02 eV (2%) on average and 0.09 eV at most.", "the functionals": "Against 14 measured energies of small molecules on hydroxylated silica, r²SCAN+rVV10 failed our check. It missed them by 0.51 eV on average (95% of their mean), mostly binding too strongly, and changes between like cases by 0.30 eV (326%). The other methods' errors in the energies were 83% in rev-vdW-DF2, 78% in RPBE-D3, 101% in HSE06-D3 and 93% in ωB97M-V. All but one of those cases set a powder against the best site of a small patch of glass, which has deep hollows and strained Si. They leave out additions across a Si–O bond, by a rule made after the first results. On quartz, the one crystal, r²SCAN+rVV10's error was 5%. None of those adsorbates had F. In 76 adsorptions of molecules on silicon and, less often, its oxide and nitride, mostly weak ones, the mean differences from our values corrected to CCSD(T) were 8% (0.05 eV) for r²SCAN+rVV10, 10% for rev-vdW-DF2, 12% for ωB97M-V, 15% for RPBE-D3 and 17% for HSE06-D3. In 70 random cases, two searches that were at least as thorough as this one differed by over 0.05 eV in five (by up to 1.2 eV, or about 50%), and in a sixth only one of them found a minimum with the molecule whole. So a lower structure is missed in a few per cent or more. In 25 cases, 1.3 to 2 times the area moved the energy by 0.02 eV on average (1%), and 0.19 at most. In 27 cases on nine crystalline faces, a slab half as thick again moved it by 0.01 eV on average (1%) and 0.08 at most, but on rutile TiO₂(110) the thickness moved it by up to 0.3 eV (12%)."}, "notes": ["In r²SCAN+rVV10 the search also met a lower product of a reaction, so the whole adsorbate is at best metastable."], "adsorption_energy_eV": {"CCSD(T)-corrected": -0.32, "RPA+rSE": -0.33, "RPA": -0.25, "r²SCAN+rVV10": -0.41, "rev-vdW-DF2": -0.35, "RPBE-D3": -0.27, "HSE06-D3": -0.37, "ωB97M-V": -0.35}, "agreement": "All the methods agree on the sign.", "by_how_much_each_binds_more_than_that_CCSD(T)_value_percent": {"RPA+rSE": 3, "RPA": -22, "r²SCAN+rVV10": 28, "rev-vdW-DF2": 9, "RPBE-D3": -16, "HSE06-D3": 16, "ωB97M-V": 9}, "parts_of_RPA+rSE_eV": {"without_correlation": 0.01, "RPA_correlation": -0.26, "single_excitations": -0.08}, "the_cluster": {"adsorption_energy_on_it_alone_eV": {"r²SCAN+rVV10": -0.31, "ωB97M-V": -0.26, "Hartree–Fock": -0.02, "MP2": -0.24, "RPA": -0.16, "RPA+rSE": -0.24, "CCSD(T)": -0.23}, "the_slab's_CCSD(T)_value_with_r²SCAN+rVV10_in_place_of_RPA+rSE_eV": -0.32, "whole_counterpoise_correction_of_extrapolated_MP2_eV": 0.017, "largest_T1_diagnostic": 0.017, "structure": {"about": "In Å, with z along the outward normal. The cluster's last 10 H are its caps.", "adsorbate": ["C 0.00 0.00 0.00", "F 0.22 -0.70 1.07", "F 1.12 0.58 -0.29"], "cluster": ["O -1.62 -2.06 -4.33", "Si -0.83 -0.64 -4.35", "O -1.82 0.58 -4.01", "Si 4.00 0.28 -3.75", "Si 0.27 3.46 -3.75", "O 1.74 2.85 -3.48", "O 4.11 1.84 -3.38", "Si 3.29 3.22 -3.25", "Si -2.14 -3.15 -3.24", "O 0.35 -0.62 -3.25", "Si 1.67 -1.49 -2.90", "Si -2.06 1.71 -2.86", "O 2.94 -0.50 -2.80", "O -0.79 2.71 -2.79", "O 3.53 3.90 -1.79", "O -1.97 -2.56 -1.74", "H 4.44 3.87 -1.47", "H -1.07 -2.44 -1.42", "O 1.32 -2.19 -1.46", "O -2.40 1.04 -1.43", "H 1.65 -3.08 -1.31", "H -1.69 0.57 -0.95", "H -0.22 -0.46 -5.69", "H 3.57 0.07 -5.15", "H 5.36 -0.28 -3.50", "H -0.16 3.25 -5.15", "H 0.39 4.91 -3.42", "H 3.75 4.17 -4.30", "H -3.56 -3.51 -3.49", "H -1.36 -4.40 -3.41", "H 1.87 -2.53 -3.94", "H -3.29 2.47 -3.21"]}}, "run_times": ["r²SCAN+rVV10 and ωB97M-V on capped clusters or the free adsorbate, in a quadruple-zeta basis, in the DFT code (35 atoms): 13 s on one H200.", "r²SCAN+rVV10 and ωB97M-V on capped clusters or the free adsorbate, in a quadruple-zeta basis, in the DFT code (3 atoms): 4 s on 16 vCPUs (AMD EPYC).", "MP2 on capped clusters or the adsorbate, in triple- and quadruple-zeta bases, in the DFT code (35 atoms): 95 s on one H200.", "MP2 on capped clusters or the adsorbate, in triple- and quadruple-zeta bases, in the DFT code (3 atoms): 4 s on 16 vCPUs (AMD EPYC).", "the RPA on PBEsol's orbitals, for capped clusters or the adsorbate, in triple- and quadruple-zeta bases, in the DFT code (32 atoms): 83 s on one H200.", "the RPA on PBEsol's orbitals, for capped clusters or the adsorbate, in triple- and quadruple-zeta bases, in the DFT code (3 atoms): 4 s on 16 vCPUs (AMD EPYC).", "CCSD(T) on capped clusters or the free adsorbate, in a triple-zeta basis, in the DFT code (35 atoms): 34 s on one H200.", "CCSD(T) on capped clusters or the free adsorbate, in a triple-zeta basis, in the DFT code (3 atoms): 3 s on 16 vCPUs (AMD EPYC).", "the RPA on PBEsol's orbitals, in the DFT code, 3 runs (3 to 115 atoms): 18 to 83 s each on one H200."]}